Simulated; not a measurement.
{"formula": "La2Mn2Ge2N", "space_group": "C2/m", "property": "plasma frequency and Fermi velocity", "method": {"name": "r²SCAN", "program": "The DFT code and BoltzTraP2 26.3.1", "known_error": "In our tests on 28 metals, its plasma frequencies missed the measured ones by 13% in the median and were mostly too high, most of all in the magnets Fe and FeSn, at 1.7 and 2.6 times the measured."}, "notes": ["BoltzTraP2 interpolated the bands from 4888 irreducible k-points. The sums over the Fermi surface are at 300 K, without spin–orbit coupling. The plasma frequency is Drude's, unscreened. All electrons are taken to have one mean free path λ, which isn't calculated. Correlations that make electrons heavier are left out.", "These are the figures of the magnetic order that is given, and can change much with that order.", "The remaining notes are on the crystal's structure and ground state.", "r²SCAN can give a metal moments that are too large, or that the real one lacks, and can choose the wrong order."], "caution": "Some of these results are doubtful; see the notes after them.", "structure": {"cell": {"a": 11.377, "b": 4.113, "c": 7.316, "beta": 126.77}, "sites": [["La", "4i", 0.4433, 0, 0.7169], ["Mn", "4i", 0.1946, 0, 0.0777], ["Ge", "4i", 0.1563, 0, 0.693], ["N", "2a", 0, 0, 0]], "relaxed_in": "r²SCAN", "starting_structure": "a calculated one from the Alexandria database"}, "values": {"plasma_frequency_eV": 1.05, "rms_fermi_velocity_1e5_m_per_s": 2.03, "resistivity_times_mean_free_path_1e-16_ohm_m2": 98.5, "lowest_plasma_frequency_eV": 0.71, "highest_plasma_frequency_eV": 1.41, "resistivity_times_mean_free_path_along_best_axis_1e-16_ohm_m2": 59.4, "resistivity_times_mean_free_path_along_worst_axis_1e-16_ohm_m2": 179}, "ground_state": {"method": "r²SCAN", "program": "dft", "energy_above_hull_meV_per_atom": 0, "magnetic_order": "antiferromagnetic"}, "notes_on_the_results": {"notes": ["The plasma frequency is 1.41 eV along b, 0.93 at 4° from the normal to the bc plane and 0.71 at 4° from c, with a root mean square of 1.05. On their own k-mesh, these sums have 0.20 states per eV and atom at the Fermi level.", "The resistivity times λ is 59.4 × 10⁻¹⁶ Ω m² along b, 125 at 10° from the normal to the bc plane and 179 at 10° from c, with a harmonic mean of 98.5.", "In this method it has few carriers, whose number rests on a slight overlap of the bands, so these figures are only rough."]}, "run_times": {"this_property": ["r²SCAN single point with band energies, 18 runs (14 atoms, 384 k-points, spin-polarised): from 45 s (bands at 85 k-points) to 2.4 min (bands at 611 k-points) on 16 vCPUs (AMD EPYC), summing to 24 min.", "BoltzTraP2, band interpolation and Boltzmann transport, 4 runs (14 atoms, 10 bands): from 4 s (85 irreducible k-points) to 12 s (1,675 irreducible k-points) on 4 vCPUs (AMD EPYC), summing to 25 s.", "BoltzTraP2, band interpolation and Boltzmann transport (14 atoms, 10 bands, 4,888 irreducible k-points): 58 s on 32 vCPUs (AMD EPYC).", "Together these used 6.9 vCPU-hours."]}}